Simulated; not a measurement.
{"formula": "SrAg2In5", "space_group": "Immm", "property": "optical response and colour of a metal", "method": {"name": "r²SCAN", "program": "dft", "known_error": "In our tests on 21 metals, its reflectance near 633 nm missed the measured one by 4 percentage points in the median, but by 19 to 28 in copper, TiN and AuAl₂, and in an earlier test by 38 in VN."}, "notes": ["The spectrum is that of independent particles, without local fields or spin–orbit coupling. The free electrons' damping isn't calculated, but taken as 0.1 eV. The transitions between bands are smeared by 0.1 eV, and their lifetimes, which would smooth peaks and dips, are left out.", "A reflectance is a flat surface's at normal incidence, and the colour is that of its mirror reflection in daylight. They and ε are means over polarisations. The film is free-standing and has that mean ε, and the sunlight is AM1.5G. The sphere is far smaller than the wavelength, and a value for a range is a mean over photon energy.", "r²SCAN puts the filled d bands of Ag too high, so any transitions from them begin too low, in a true metal by some tenths of an eV.", "The lowest plasmon is taken as the first energy at which ε₁ rises through zero with an ε₂ under 2, or under 5 if that zero is sharp. The strongest peak of energy loss can lie far higher. Over 8 eV ε₁ often grazes zero, so the plasmon can be many eV wide, and another zero could have counted. Its energy hasn't been tested against measurement."], "structure": {"cell": {"a": 4.453, "b": 8.169, "c": 11.058}, "sites": [["Sr", "2a", 0, 0, 0], ["Ag", "4j", 0.5, 0, 0.2439], ["In", "2d", 0.5, 0, 0.5], ["In", "8l", 0, 0.1913, 0.3548]], "relaxed_in": "r²SCAN", "starting_structure": "a calculated one from the Alexandria database"}, "values": {"unscreened_plasma_energy_of_free_electrons_eV": 5.03, "least_unscreened_plasma_energy_over_polarisations_eV": 4.41, "polarisation_of_plasmon_and_onset": "along a", "lowest_plasmon_eV": 10.67, "interband_onset_eV": null, "reflectance_percent": {"450 nm": 68, "550 nm": 75, "633 nm": 75, "650 nm": 76}, "permittivity_at_633_nm": {"ε1": -21, "ε2": 24}, "interband_ε2": {"0.5 eV": 44, "0.75 eV": 52, "1 eV": 68, "1.25 eV": 59, "1.5 eV": 46, "2 eV": 23, "3 eV": 11, "5 eV": 2.5}, "plasmonic_quality_−ε1/ε2_at_633_nm": 0.86, "colour_CIELAB": {"L*": 89, "a*": -1, "b*": 5, "C*": 5}, "sunlight_absorbed_by_an_opaque_piece_percent": 27, "daylight_through_a_10_nm_film_percent": 19, "width_of_hyperbolic_range_eV": 0.0, "absorption_of_a_small_sphere_in_water_um2_per_um3": {"400 to 700 nm": 12, "700 to 1350 nm": 2.5}, "mean_interband_ε2_from_800_to_2500_nm": 56}, "ground_state": {"method": "r²SCAN", "program": "dft", "energy_above_hull_meV_per_atom": 21, "magnetic_order": "none"}, "notes_on_the_results": {"notes": ["The free electrons' plasma energy is 5.03 eV (5.7 along a, 4.4 along b and 4.8 along c). The plasmon is given for light polarised along a, where the crystal conducts best. That polarisation's ε₁ first rises through zero at 0.81 eV, but with an ε₂ of 50 that is too damped to count as a plasmon. The lowest zero that is sharp, or has little loss, is the plasmon at 10.67 eV.", "Up to 8 eV, the mean ε₂ of the transitions between bands has a local peak of 68 at 1.0 eV. For light polarised along a, the ε₂ of the transitions between bands is already over 1 at 0.3 eV, the lowest energy that is looked at, so no onset is given. A clear window, in which it stays under 1 just above the plasmon, is looked for only where the plasmon lies under 5 eV.", "At 633 nm, depending on the polarisation, it reflects 78% along a, 71% along b and 77% along c, a contrast of 6 points by the unrounded values.", "The absorption of a small sphere of it in water has no strong, clear peak between 0.5 and 5 eV, but rises to 188 μm² per μm³ by 5 eV. The sphere's plasmon needs ε₁ near −3.5 and a small ε₂.", "From 0.94 eV to 1.26 eV, ε₁ is negative for one polarisation and positive for another, and that is the widest of several such stretches. But to count as hyperbolic it has to be larger in size than ε₂ in both, and no such range is 0.05 eV wide. Within that stretch it comes nearest at 1.08 eV, where ε is −11 + 61i along a, 12 + 62i along b and −17 + 85i along c."]}, "run_times": {"this_property": ["r²SCAN single point with independent-particle optics (8 atoms, 288 k-points, 144-point k-mesh for the optics, 119 bands, k·p interpolation between the k-points): 99 s on 4 vCPUs (Intel Xeon)."]}}